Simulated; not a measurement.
{"material": "amorphous Ta₇₁Sc₂₉ oxide", "family": "amorphous high-κ oxides", "design": {"base": "Ta", "second": "Sc", "second_percent": 29, "third": null, "third_percent": 0, "fourth": null, "fourth_percent": 0, "nitrogen": 0}, "nominal_atomic_percent": {"O": 68.85, "Sc": 9.03, "Ta": 22.12}, "method": "One cell of this glass, which learned potentials quenched from the melt and DFT then relaxed. One cell's values scatter about the glass's. Springs kept the hot anions from pairing. So fast a quench leaves more disorder than a real glass has, and the composition may really crystallise or unmix. VASP then calculated the cells in r²SCAN+rVV10 at one k-point, without spin. A cell counts as relaxed if no force is over 0.15 eV/Å. A learned potential proposes how the ions follow a strain or a field, and directions in which it slides are pinned. That can leave one cell's modulus a fifth too high. The moduli are Voigt's averages, an upper bound. Neighbours are counted within 1.32 times the cation's usual distance to its three nearest anions, and their means are over the cations. The mean bond length averages each kind of bond's median. The formation energy is from the elements' crystals and molecules, whose runs had their own cutoff and k-meshes, with no correction. The electrons' responses are plain r²SCAN's. The spectrum is of independent electrons on a finer mesh, with the empty bands raised by HSE06's shift. Tauc's line is fitted where α is 30,000 to 200,000 per cm, and no gap is given where it ends well below the cells' lowest transitions. The index is at 633 nm, from ε∞ in a finite field, with that spectrum's dispersion.", "check_against_measurements": {"summary": "Against measurements on dense films and bulk glasses of oxides and oxynitrides, this method's mean error, and its root-mean-square error in a change, were: density 1% low and 5% (45 cases); Young's modulus 18% low and 21% (29 cases); index 1% high and 3% (34 cases); dielectric constant κ 3% low and 37% (76 cases); Tauc gap 13% low and 23% (31 cases, and 1 with no value). Over amorphous materials of all sorts, they were 1% high and 2% for 50 bond lengths, and 1% high and 13% for 53 coordination numbers. No formation energy or thermal conductivity was compared.", "properties": {"density": {"bar": "met", "least_change_taken_as_resolved": "12%"}, "Young's modulus": {"bar": "missed, with an error in a change of 21% (23% among films), against a bar of 11% and 64% for predicting no change", "least_change_taken_as_resolved": "26%"}, "refractive index": {"bar": "missed, with an error in a change of 4.1% among films, against a bar of 3.5% and 19% for predicting no change", "least_change_taken_as_resolved": "7%"}, "dielectric constant κ": {"bar": "missed, with an error in a change of 37% (45% among films), against a bar of 15% and 90% for predicting no change", "least_change_taken_as_resolved": "57%"}, "Tauc gap": {"bar": "missed, with an error in a change of 23%, against a bar of 9% and 39% for predicting no change", "least_change_taken_as_resolved": "26%"}, "mean bond length": {"bar": "missed, with an error in a change of 2.7% among films, against a bar of 2% and 22% for predicting no change", "least_change_taken_as_resolved": "4%"}, "mean coordination number": {"bar": "missed, with an error in a change of 13% (15% among films), against a bar of 10% and 69% for predicting no change", "least_change_taken_as_resolved": "17%"}}}, "atoms_in_the_cell": {"O": 71, "Sc": 9, "Ta": 23}, "density_g_per_cm3": 7.176, "youngs_modulus_gpa": 120.035, "mean_coordination": 5.938, "mean_bond_length_angstrom": 2.016, "formation_energy_ev_per_atom": -3.214, "static_dielectric_constant": 20.295, "refractive_index": 2.145, "tauc_gap_ev": 4.607, "bulk_modulus_gpa": 99.275, "shear_modulus_gpa": 46.221, "electronic_dielectric_constant": 4.418, "hse06_gap_between_levels_at_gamma_ev": 4.612, "failures": [], "structure_from_the_learned_potential": {"cubic_cell_side_angstrom": 10.999, "positions_angstrom": {"O": [[0.595, 7.165, 5.45], [3.49, 5.566, 10.774], [6.758, 7.165, 6.849], [1.552, 1.203, 2.105], [4.057, 7.948, 10.363], [9.374, 1.586, 5.511], [5.728, 4.581, 10.85], [7.591, 3.569, 4.381], [4.034, 1.07, 1.068], [10.819, 10.029, 10.663], [3.214, 8.832, 4.88], [9.58, 1.385, 0.314], [7.873, 7.334, 3.321], [1.32, 5.858, 7.499], [5.177, 2.827, 2.535], [9.33, 9.569, 7.897], [8.355, 9.378, 1.41], [1.075, 5.744, 0.525], [10.037, 4.392, 6.15], [1.984, 0.653, 4.57], [4.253, 8.302, 1.968], [7.228, 5.835, 9.477], [3.265, 7.852, 7.579], [7.22, 1.04, 3.008], [9.327, 5.499, 0.233], [4.617, 10.125, 8.242], [10.902, 10.979, 6.6], [9.937, 5.124, 3.628], [9.375, 1.037, 8.54], [10.004, 6.399, 8.432], [9.161, 2.729, 2.585], [0.112, 2.502, 3.903], [8.444, 9.795, 5.138], [3.018, 3.503, 1.633], [5.926, 9.313, 5.94], [4.727, 6.057, 8.331], [3.604, 1.47, 7.565], [1.508, 7.766, 10.037], [4.975, 5.759, 2.319], [5.697, 7.026, 4.489], [1.217, 9.582, 8.193], [7.113, 0.253, 7.275], [10.454, 7.697, 1.37], [7.696, 10.665, 9.996], [1.217, 3.939, 9.314], [1.023, 1.118, 9.066], [4.987, 4.274, 5.011], [3.035, 6.083, 5.272], [2.346, 6.517, 2.851], [10.212, 10.937, 2.442], [5.696, 9.928, 0.505], [5.957, 1.614, 9.628], [3.675, 10.65, 2.851], [1.207, 2.516, 6.711], [6.533, 7.269, 0.695], [8.879, 8.036, 10.136], [3.313, 2.85, 10.011], [6.319, 9.297, 3.469], [3.02, 10.406, 10.277], [7.152, 2.553, 0.61], [1.977, 9.179, 1.234], [0.466, 3.19, 0.828], [8.99, 7.166, 6.083], [2.897, 3.074, 4.216], [5.819, 2.34, 6.806], [3.294, 3.949, 7.219], [6.392, 8.145, 9.253], [0.666, 8.916, 3.423], [7.592, 4.711, 1.842], [4.516, 1.202, 4.674], [8.357, 3.33, 9.502]], "Sc": [[10.627, 6.83, 10.401], [5.278, 8.332, 7.554], [4.698, 10.129, 4.511], [3.665, 4.862, 3.502], [8.09, 10.329, 3.106], [8.185, 7.352, 8.318], [9.086, 6.171, 2.222], [4.901, 2.7, 0.303], [2.622, 7.128, 0.807]], "Ta": [[3.082, 5.874, 7.096], [7.391, 9.011, 10.866], [2.697, 8.916, 9.144], [3.924, 10.106, 0.971], [8.848, 10.979, 6.596], [5.421, 0.855, 8.03], [7.735, 4.535, 10.816], [0.147, 9.406, 1.616], [2.126, 2.509, 8.476], [5.292, 6.35, 10.088], [9.465, 3.545, 4.479], [2.017, 4.169, 0.106], [10.794, 10.615, 8.888], [5.812, 7.37, 2.557], [8.215, 1.493, 10.095], [10.734, 1.855, 1.883], [7.049, 2.864, 2.648], [4.3, 2.817, 5.809], [10.488, 6.154, 6.612], [0.573, 1.346, 5.454], [3.233, 1.605, 2.936], [7.185, 7.983, 5.167], [1.901, 7.738, 4.234]]}}, "structure_relaxed_by_dft": {"cubic_cell_side_angstrom": 10.968, "positions_angstrom": {"O": [[0.594, 7.173, 5.463], [3.498, 5.571, 10.742], [6.761, 7.169, 6.853], [1.551, 1.195, 2.092], [4.047, 7.981, 10.362], [9.326, 1.561, 5.468], [5.722, 4.567, 10.798], [7.565, 3.587, 4.372], [4.043, 1.071, 1.051], [10.791, 9.999, 10.659], [3.197, 8.839, 4.884], [9.572, 1.406, 0.288], [7.839, 7.258, 3.323], [1.318, 5.814, 7.466], [5.158, 2.841, 2.524], [9.288, 9.506, 7.879], [8.387, 9.305, 1.453], [1.087, 5.732, 0.529], [9.999, 4.342, 6.165], [2.015, 0.628, 4.556], [4.239, 8.263, 1.978], [7.219, 5.855, 9.446], [3.234, 7.819, 7.554], [7.183, 1.05, 2.983], [9.331, 5.479, 0.212], [4.527, 10.069, 8.219], [10.849, 10.929, 6.579], [9.948, 5.121, 3.628], [9.329, 1.028, 8.475], [9.985, 6.421, 8.399], [9.133, 2.742, 2.575], [0.118, 2.491, 3.89], [8.406, 9.747, 5.132], [3.004, 3.482, 1.629], [5.894, 9.279, 5.914], [4.733, 6.068, 8.302], [3.567, 1.446, 7.526], [1.52, 7.748, 10.009], [4.945, 5.722, 2.319], [5.656, 7.011, 4.499], [1.183, 9.542, 8.169], [7.065, 0.191, 7.286], [10.463, 7.649, 1.37], [7.723, 10.629, 10.001], [1.182, 3.93, 9.284], [0.99, 1.112, 9.023], [4.948, 4.297, 5.041], [3.009, 6.092, 5.248], [2.322, 6.511, 2.841], [10.166, 10.932, 2.461], [5.719, 9.904, 0.54], [5.937, 1.592, 9.6], [3.689, 10.613, 2.823], [1.203, 2.498, 6.662], [6.513, 7.237, 0.692], [8.876, 8.006, 10.127], [3.293, 2.841, 9.976], [6.323, 9.253, 3.451], [2.995, 10.416, 10.25], [7.151, 2.547, 0.598], [1.972, 9.165, 1.246], [0.467, 3.194, 0.828], [8.962, 7.118, 6.013], [2.89, 3.061, 4.209], [5.795, 2.295, 6.782], [3.283, 3.926, 7.22], [6.377, 8.166, 9.243], [0.628, 8.907, 3.452], [7.57, 4.717, 1.818], [4.529, 1.204, 4.63], [8.336, 3.332, 9.429]], "Sc": [[10.626, 6.823, 10.358], [5.256, 8.299, 7.526], [4.696, 10.103, 4.488], [3.626, 4.859, 3.502], [8.073, 10.323, 3.107], [8.19, 7.398, 8.292], [9.091, 6.147, 2.198], [4.894, 2.694, 0.278], [2.605, 7.122, 0.814]], "Ta": [[3.088, 5.855, 7.076], [7.389, 8.976, 10.87], [2.699, 8.924, 9.104], [3.921, 10.056, 0.953], [8.813, 10.953, 6.583], [5.383, 0.822, 8.007], [7.73, 4.536, 10.755], [0.133, 9.379, 1.639], [2.1, 2.507, 8.433], [5.284, 6.355, 10.079], [9.447, 3.542, 4.478], [2.004, 4.15, 0.099], [10.738, 10.571, 8.877], [5.798, 7.328, 2.576], [8.181, 1.505, 10.055], [10.703, 1.848, 1.886], [7.035, 2.884, 2.639], [4.269, 2.801, 5.794], [10.461, 6.118, 6.593], [0.581, 1.303, 5.414], [3.254, 1.6, 2.905], [7.19, 7.954, 5.152], [1.899, 7.726, 4.241]]}}, "run_times": ["melt and quench on the learned potential PET-MAD-S 1.6 (with VASP's single points, to correct its pressure), 6 runs (96 to 103 atoms): 5,459 to 7,252 s each on 4 vCPUs (AMD EPYC).", "r²SCAN+rVV10 relaxation in VASP, 6 runs (96 to 103 atoms): 519 to 4,183 s each on 16 vCPUs (AMD EPYC).", "r²SCAN response to a field in VASP, 4 runs (96 to 103 atoms): 1,844 to 2,942 s each on 16 vCPUs (AMD EPYC, Intel Xeon).", "r²SCAN+rVV10 force constants in VASP, 4 runs (96 to 103 atoms): 585 to 841 s each on 16 vCPUs (AMD EPYC, Intel Xeon).", "r²SCAN+rVV10 elastic constants in VASP, 6 runs (96 to 103 atoms): 1,205 to 1,713 s each on 16 vCPUs (AMD EPYC).", "HSE06 levels in VASP, 4 runs (96 to 103 atoms): 282 to 415 s each on 16 vCPUs (AMD EPYC, Intel Xeon).", "r²SCAN optical spectrum in VASP, 4 runs (96 to 103 atoms): 720 to 1,182 s each on 16 vCPUs (AMD EPYC)."]}